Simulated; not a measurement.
{"formula": "Sr2Ni(BO3)2", "space_group": "C2/m", "property": "magnetic ground state among collinear orders", "method": {"name": "r²SCAN+U (U = 2.4 eV on Ni)", "program": "dft", "known_error": "On oxides and halides with a U in our tests, it told rightly whether a magnet has a net moment or is an antiferromagnet in 158 of 184, missed measured ordered moments by 0.3 μB on average, and gave an order to 10 of 11 that really have none. Its competing phases and elements may have used one too. Put on one zero, their energies agreed within 0.13 meV per atom in nine of ten, but about one magnetic run in fifty ended in another state."}, "notes": ["The moments are spins alone, and a site's is that within a sphere whose radius is about 0.4 of its atom's shortest bond.", "In our tests on oxides of divalent Mn or Ni, the gap in r²SCAN with a U was mostly too narrow, by up to 1.8 eV."], "caution": "Some of these results are doubtful; see the notes after them.", "values": {"magnetic_order": "antiferromagnetic", "kind_of_order_is_decided_in_this_method": true, "net_moment_μB_per_formula_unit": 0.0, "site_moments_μB": {"Ni": [1.73, -1.73]}, "list_of_orders": [{"order": "the ground state's order (spins opposed in all of the Ni–Ni pairs at 5.12 Å, half at 5.19 Å and all at 6.07 Å)", "energy_meV_per_magnetic_atom": -7.5}, {"order": "spins opposed in all of the Ni–Ni pairs at 5.12 Å, half at 5.19 Å and none at 6.07 Å", "energy_meV_per_magnetic_atom": -6.8}, {"order": "spins opposed in none of the Ni–Ni pairs at 5.12 Å, none at 5.19 Å and all at 6.07 Å", "energy_meV_per_magnetic_atom": -0.7}, {"order": "spins opposed in none of the Ni–Ni pairs at 5.12 Å, all at 5.19 Å and all at 6.07 Å", "energy_meV_per_magnetic_atom": -0.1}, {"order": "parallel spins", "energy_meV_per_magnetic_atom": 0}]}, "structure": {"cell": {"a": 9.036, "b": 5.121, "c": 6.069, "beta": 118.04}, "sites": [["Sr", "4i", 0.2084, 0, 0.6859], ["Ni", "2a", 0, 0, 0], ["B", "4i", 0.4388, 0, 0.2348], ["O", "4i", 0.2706, 0, 0.1617], ["O", "8j", 0.0267, 0.2681, 0.271]], "relaxed_in": "r²SCAN+U (U = 2.4 eV on Ni)", "starting_structure": "a calculated one from the Open Quantum Materials Database"}, "ground_state": {"method": "r²SCAN+U", "program": "dft", "energy_above_hull_meV_per_atom": 1}, "notes_on_the_results": {"notes": ["By their coarse meshes of k-points, the list's energies can be several meV off.", "Spins are opposed in all of the Ni–Ni pairs at 5.12 Å and in half at 5.19 Å. The spins form alternating (1 1 −1) layers, 3.9 Å apart.", "This is the lowest state found from seven collinear starts. The list's distances and energies, per Ni, are from rougher runs with fewer k-points, on the structure relaxed from parallel spins. With the full k-points, and relaxed only where that promised a gain, this state lies 7.5 meV per Ni below parallel spins. Relaxing this order promised next to no gain, so its structure is the one to which the parallel start relaxed. The list leaves out further states, from +0.5 up."]}}